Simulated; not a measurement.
{"formula": "YRh6Zn5", "space_group": "Immm", "property": "relaxed structure and formation energy", "method": {"name": "r²SCAN", "program": "dft", "known_error": "On alloys and other crystals with few anions or none in our tests, it missed measured formation enthalpies by 0.05 eV per atom and volumes by 1.5% on average. Its competing phases and elements may have used any of our builds. Put on one zero, their energies agreed within 0.13 meV per atom in nine of ten, but about one magnetic run in fifty ended in another state."}, "notes": ["A learned potential took the relaxation's first steps, and DFT finished it. No distortion of lower symmetry was looked for, except any that an order of spins or orbitals brings, so the crystal may be unstable against one.", "The hull is built from a list of measured and predicted phases of these elements, in the same method. Most of those were relaxed by a learned potential and then loosely by DFT, which in a few left the potential's cell as it was.", "In our tests the cohesive energies of 22 transition metals missed by 0.4 eV per atom on average, and a compound carries its elements' errors in proportion.", "The states at the Fermi level are averaged over about 0.1 eV.", "A label such as Rh1 counts that element's sites, in the structure's order.", "The formation energy is relative to hcp Y (ferromagnetic in r²SCAN, unlike the real metal; the moments lower that metal by about 40 meV per Y atom), fcc Rh and hcp Zn.", "Our list of phases has no other structure of this formula, so none was compared."], "structure": {"cell": {"a": 4.318, "b": 6.164, "c": 12.899}, "sites": [["Y", "2a", 0, 0, 0], ["Rh", "4h", 0, 0.2256, 0.5], ["Rh", "8l", 0, 0.2634, 0.1733], ["Zn", "2d", 0.5, 0, 0.5], ["Zn", "4i", 0, 0, 0.3291], ["Zn", "4j", 0.5, 0, 0.1618]], "relaxed_in": "r²SCAN", "before_relaxation": {"source": "a calculated one from the Alexandria database", "space_group": "Immm", "cell": {"a": 4.372, "b": 6.232, "c": 13.052}, "sites": [["Y", "2a", 0, 0, 0], ["Rh", "4h", 0, 0.2258, 0.5], ["Rh", "8l", 0, 0.2635, 0.1734], ["Zn", "2d", 0.5, 0, 0.5], ["Zn", "4i", 0, 0, 0.329], ["Zn", "4j", 0.5, 0, 0.1611]]}}, "values": {"formation_energy_eV_per_atom": -0.507, "energy_above_hull_meV_per_atom": 22, "cohesive_energy_eV_per_atom": 4.18, "band_gap_eV": 0.0, "states_at_fermi_level_per_eV_per_atom": 0.44, "unenhanced_sommerfeld_coefficient_mJ_per_K2_per_mol_of_atoms": 1.04, "density_g_per_cm3": 10.0, "volume_Å3_per_atom": 14.3, "magnetic_order": "none", "dimensions_of_bonding": 3, "is_polar": false, "nearest_neighbours_Å": {"Rh–Zn": 2.57, "Y–Rh": 2.74}, "neighbours": {"Y": "8 Rh (4 at 2.74 and 4 at 2.76 Å) and 6 Zn (4 at 3.00 and 2 at 3.08 Å)", "Rh1": "6 Zn (2 at 2.57, 2 at 2.61 and 2 at 2.69 Å), 2 Y at 2.74 Å and 5 Rh (1 at 2.78 and 4 at 3.11 Å)", "Rh2": "7 Zn at 2.58 to 2.71 Å, 1 Y at 2.76 Å and 5 Rh (1 at 2.92, 2 at 2.93 and 2 at 3.11 Å)", "Zn1": "8 Rh (4 at 2.57 and 4 at 2.67 Å), 2 Y at 3.08 Å and 4 Zn at 3.09 Å", "Zn2": "8 Rh (2 at 2.58 and 6 at 2.61 Å) and 6 Zn (2 at 3.05, 2 at 3.08 and 2 at 3.09 Å)", "Zn3": "8 Rh (2 at 2.58, 2 at 2.69 and 4 at 2.71 Å), 2 Y at 3.00 Å and 4 Zn (2 at 3.05 and 2 at 3.08 Å)"}, "lowest_mixture_of_other_formulas": [{"formula": "Rh3Zn4", "space_group": "R-3", "share_of_atoms": 0.583, "formation_energy_eV_per_atom": -0.451, "structure_is_from": "Alexandria"}, {"formula": "YRh2", "space_group": "Fd-3m", "share_of_atoms": 0.25, "formation_energy_eV_per_atom": -0.774, "structure_is_from": "the Materials Project"}, {"formula": "RhZn", "space_group": "Pm-3m", "share_of_atoms": 0.167, "formation_energy_eV_per_atom": -0.436, "structure_is_from": "the Materials Project"}], "energy_above_that_mixture_meV_per_atom": 22}, "notes_on_the_results": {"notes": ["No lower state came from starting with parallel spins."]}, "run_times": {"relaxation_and_ground_state": ["The learned potential PET-MAD, first guess at the structure, which DFT may not use (12 atoms): 16 s on 4 vCPUs (AMD EPYC).", "r²SCAN single point, 4 runs (12 atoms): from 11 s (192 k-points, light settings) to 21 s (192 k-points, spin-polarised, light settings) on 4 vCPUs (AMD EPYC), summing to 63 s.", "r²SCAN single point (12 atoms, 540 k-points): 9 s on 16 vCPUs (AMD EPYC).", "r²SCAN relaxation (12 atoms, 240 k-points, 4 steps): 8 s on 16 vCPUs (AMD EPYC).", "r²SCAN single point with band energies (12 atoms, 243 k-points, bands at 220 k-points): 16 s on 16 vCPUs (AMD EPYC).", "Together these used 14 vCPU-minutes."]}}